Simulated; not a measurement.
{"title": "Dissociative adsorption, on bare α-quartz SiO₂(0001), closed by siloxane bridges: SiCl₄ dissociates at its bond to Cl", "sort": "dissociative adsorption", "process": "Steps of this sort occur in chemical vapour and atomic layer deposition. These molecules and this surface are one of many combinations that were calculated for comparison, and need not be a working process.", "equation": "SiCl₄ → SiCl₃* + Cl*", "notation": "A star marks what is bound to the surface.", "surface": "bare α-quartz SiO₂(0001), closed by siloxane bridges", "molecules": ["SiCl₄, silicon tetrachloride"], "series": [{"series": "on several surfaces: SiCl₄ dissociates at its bond to Cl", "what_changes": "the surface", "here": "bare α-quartz SiO₂(0001), closed by siloxane bridges"}, {"series": "on bare α-quartz SiO₂(0001), closed by siloxane bridges: MCl₄ dissociates at its bond to Cl", "what_changes": "the central atom M", "here": "Si"}, {"series": "on bare α-quartz SiO₂(0001), closed by siloxane bridges: a precursor of Si dissociates at its bond to Cl", "what_changes": "the rest of the precursor", "here": "SiCl₄"}], "method": {"slab": "The slab was cut from the bulk crystal, with five planes of Si. Its lowest layers are held at the bulk's places, and their cut bonds are capped with OH. Its top was annealed with the learned potential PET-MAD-S 1.6, and r²SCAN+rVV10 then chose among several forms. The cell has r²SCAN+rVV10's own lattice constants. Its highest filled level lies at its back. For this record DFT relaxed all but the 56 held atoms of the slab's 126 (Si₃₅H₁₄O₇₇), in a periodic cell of 12.88 by 12.88 Å at 120° (1.44 nm²) that is 27.5 Å high. Any DFT that went into making the slab beforehand, as for its lattice constants, was done in our DFT code, another plane-wave PAW code.", "dft": "Plane-wave PAW DFT in VASP 6.6.1, with a cutoff of 500 eV, the Γ point alone, Gaussian smearing of 0.01 eV and a dipole correction. Each gas is one molecule in a box, at the same cutoff. The PAW datasets are VASP's Cl_h, H_GW, O_GW_new and Si, whose projectors are applied in real space on slabs. Structures were converged on r²SCAN+rVV10's own forces, to 0.03 eV/Å unless a doubt says otherwise, by our optimiser, in which a learned potential only chooses the next point. Each energy is then a single point from a fresh start, with its total moment held at a whole number. Where a closed shell on a slab had orbitals that polarise easily, or a narrow gap, a start with opposed moments was tried too, and a triplet if that won, if the gap was narrow or, in r²SCAN+rVV10, if one atom had filled and empty levels close together. A molecule with a small gap was tried at other total moments. Other methods began from r²SCAN+rVV10's moments, and on a slab kept an open shell's total. The lowest state is given, and that search can miss a lower one. The values in HSE06-D3(BJ), rev-vdW-DF2 and RPBE are such single points on r²SCAN+rVV10's structures, and not those methods' own minima or saddles. RPBE has no dispersion term, so can put a state that dispersion binds, as it does a large adsorbed molecule, far too high. Short launches in RPBE start each run, seed its spins, and print the charges of r²SCAN+rVV10's orbitals, which they then hold still. Their energies and forces, of which VASP can warn, aren't used.", "search": "Paths were searched with the potential PET-MAD (PET-MAD-S 1.6, learned from r²SCAN without spin), with D3(BJ) added. From 4 choices of reacting atoms it relaxed 231 poses with the bonds half made, tried to climb from 19 of them to saddles, and drove the bonds from 20 other starts, and found 15 paths, repeats included. A second learned potential made 129 further searches for saddles and relaxed 200 poses of the adsorbed gas. The path that is given began as the second potential's proposal. 6 of the lowest paths were then tried in DFT. The record gives one that runs downhill from the gas if there is one, and otherwise the lowest, preferring those without side reactions. Each saddle has a negative curvature in DFT, and was followed down on both sides. A lower path, or another reaction altogether, may exist. Any barrier between the gas and the path's start wasn't searched for in DFT.", "clusters": "A value “on a cluster” is the slab's in HSE06-D3(BJ), plus the named method's less HSE06-D3(BJ)'s on H6Cl4O7Si4, which is cut from each structure around the reacting atoms, with H on its 6 cut bonds. A gas is its own cluster. Those runs are PySCF's, all-electron and scalar-relativistic (X2C), with density fitting and no counterpoise correction. The functionals are in x2c-TZVPPall with added diffuse functions, and the VV10 and rVV10 terms are evaluated on densities that were converged without them. Whatever the cluster leaves out, such as most of a molecule's binding by dispersion, stays the hybrid's. As a test of the cut, the change from r²SCAN+rVV10 to HSE06-D3(BJ) in the barrier differs by 0.03 eV between cluster and slab, or 1% of that value. In six other cases, ωB97M-V's values on a cluster lay a mean 0.07 eV (6%) from its values on the whole slab in our DFT code, mostly binding more, and 0.19 eV (25%) for one adsorption.", "zero_point_terms": "They are harmonic, from the vibrations of 11 atoms at and around the reacting bonds, with all the others held. Each is for r²SCAN+rVV10's own states, and needn't suit a method whose value is between others. DFT's are from central differences of 0.03 Å, which soften the turning of an X–H, so that a free H₂'s or HF's reads up to about 200i cm⁻¹. "}, "known_errors": ["This sort of step missed our check against measurements. Against 2 measured activation energies of water's and methanol's sticking on Si(001), with zero-point terms added, r²SCAN+rVV10 was off by 0.45 eV on average (123% of their mean size), and too low in each. On the same structures the error was 0.27 eV (74%) in HSE06-D3(BJ), 0.33 eV (92%) in rev-vdW-DF2, 0.15 eV (40%) in RPBE. An apparent activation energy of sticking is only a rough measure of the saddle's energy from the gas. No precursor was checked. These checks, and any counts of repeated searches, are from calculations in our DFT code, another code. On our DFT code's structures for 81 cases, VASP's barriers and energies differed from that code's by a mean 0.016 eV in r²SCAN+rVV10 (1.4% of their mean size), by 0.009 eV or less in HSE06-D3(BJ) and RPBE (under 1%), and by 0.031 eV in rev-vdW-DF2 (3%). In the 38 quickest of 64 cases that were repeated whole, r²SCAN+rVV10's values differed by a median 0.013 eV (1%). But three of those searches ended with another path or site, and had values up to fourfold, or 1.5 eV, apart.", "In 97 random steps of this kind, searched with one potential, a second search with twice the tries found a path more than 0.1 eV lower, or one with no barrier, in 16, where barriers averaged 0.9 eV. Three slower ones hadn't ended, and neither search can find a mechanism that wasn't among its routes.", "In our DFT code, a finer k-mesh moved barriers and reaction energies by under 0.01 eV on average (under 1%), and by 0.17 eV at most.", "Energies are electronic ones, extrapolated to no smearing, with no zero-point, thermal or entropy terms and no spin–orbit coupling. They hold for this slab and coverage, and the slab's size wasn't varied for this case."], "doubts": ["This face is a dense and perfect network, which holds both Si atoms of an opened bridge close together. So a high energy here is probably mostly strain, and says little about an amorphous film's siloxane bridges.", "Some of these results are doubtful; see the notes after them."], "reacting_bonds": {"site_and_mechanism": "with the molecule's Si brought to an O atom bonded to two Si, and its Cl to a Si atom bonded to four O, across the bond between those", "bonds_to_form": ["Si127–O81", "Cl129–Si69"], "bonds_to_break": ["Si127–Cl129", "O81–Si69"]}, "outcome": "One saddle was found on the path.", "values": [{"quantity": "barrier", "definition": "The energy of the saddle less that of the path's start.", "eV": {"r²SCAN+rVV10": 3.73, "HSE06-D3(BJ)": 3.7, "rev-vdW-DF2": 3.65, "RPBE": 4.27, "ωB97M-V on a cluster": 3.68}, "agreement": "The slab's 3 methods with dispersion span 0.08 eV, or 2% of r²SCAN+rVV10's value.", "zero_point_term_to_add_eV": {"r²SCAN+rVV10": 0.0}}, {"quantity": "saddle's energy from the gas", "definition": "The energy of the saddle less that of the reactants apart. It's negative where the saddle lies below the gas's level.", "eV": {"r²SCAN+rVV10": 3.38, "HSE06-D3(BJ)": 3.23, "rev-vdW-DF2": 3.32, "RPBE": 4.48, "ωB97M-V on a cluster": 3.23}, "agreement": "The slab's 3 methods with dispersion agree on the sign, and span 0.15 eV, or 4% of r²SCAN+rVV10's value. RPBE, without dispersion, has the same sign as r²SCAN+rVV10.", "zero_point_term_to_add_eV": {"r²SCAN+rVV10": 0.01}}, {"quantity": "reverse barrier", "definition": "The energy of the saddle less that of the path's end.", "eV": {"r²SCAN+rVV10": 0.57, "HSE06-D3(BJ)": 0.55, "rev-vdW-DF2": 0.58, "RPBE": 0.64, "ωB97M-V on a cluster": 0.52}, "agreement": "The slab's 3 methods with dispersion span 0.03 eV, or 5% of r²SCAN+rVV10's value.", "zero_point_term_to_add_eV": {"r²SCAN+rVV10": 0.01}}, {"quantity": "largest rise", "definition": "Each method's own largest rise from one state to a later one, between the reactants and the products, among the states that it calculated. In r²SCAN+rVV10 it's from the path's start to the saddle.", "eV": {"r²SCAN+rVV10": 3.73, "HSE06-D3(BJ)": 3.7, "rev-vdW-DF2": 3.65, "RPBE": 4.48, "ωB97M-V on a cluster": 3.68}, "agreement": "The slab's 3 methods with dispersion span 0.08 eV, or 2% of r²SCAN+rVV10's value.", "zero_point_term_to_add_eV": {"r²SCAN+rVV10": 0.0}}, {"quantity": "adsorption energy", "definition": "The energy of the path's start less that of the reactants apart. It's negative where the gas binds, before it reacts. Places near the reacting sites were searched, and DFT also began from the lowest pose of a separate search over the whole face.", "eV": {"r²SCAN+rVV10": -0.35, "HSE06-D3(BJ)": -0.47, "rev-vdW-DF2": -0.33, "RPBE": 0.21, "ωB97M-V on a cluster": -0.45}, "agreement": "The slab's 3 methods with dispersion agree on the sign, and span 0.14 eV, or 40% of r²SCAN+rVV10's value. RPBE, without dispersion, has the opposite sign to r²SCAN+rVV10.", "zero_point_term_to_add_eV": {"r²SCAN+rVV10": 0.01}}, {"quantity": "reaction energy"}], "rate_constants": {"about": "log₁₀ of rates in s⁻¹ over one saddle at one site, by harmonic transition-state theory. Each takes its method's energies, and r²SCAN+rVV10's quantum vibrations of the atoms that the zero-point terms cover, with those under 50 cm⁻¹ raised to that. The spread is that of the methods with dispersion. It isn't the whole error, since tunnelling, other paths, anharmonic motion and the other atoms' entropy are left out. None is given where a barrier is too low for the theory, or from a molecule that the method binds by under 3kT. They haven't been checked against measurements, and aren't rates of growth or etching.", "tables": [{"of": "From the gas over the saddle. It's for a free site and an ideal gas at 1 Torr, and holds while adsorbed molecules mostly desorb again. None is given where they would mostly fill the site.", "rates": [{"celsius": 100, "log10_per_second": {"r²SCAN+rVV10": -45.6, "HSE06-D3(BJ)": -43.7, "rev-vdW-DF2": -44.8, "RPBE": -60.4, "ωB97M-V on a cluster": -43.6}, "spread_in_decades": 2.0}, {"celsius": 200, "log10_per_second": {"r²SCAN+rVV10": -35.8, "HSE06-D3(BJ)": -34.2, "rev-vdW-DF2": -35.1, "RPBE": -47.5, "ωB97M-V on a cluster": -34.2}, "spread_in_decades": 1.6}, {"celsius": 300, "log10_per_second": {"r²SCAN+rVV10": -29.4, "HSE06-D3(BJ)": -28.1, "rev-vdW-DF2": -28.8, "RPBE": -39.0, "ωB97M-V on a cluster": -28.0}, "spread_in_decades": 1.4}, {"celsius": 400, "log10_per_second": {"r²SCAN+rVV10": -24.8, "HSE06-D3(BJ)": -23.7, "rev-vdW-DF2": -24.3, "RPBE": -33.0, "ωB97M-V on a cluster": -23.7}, "spread_in_decades": 1.1}]}, {"of": "From the path's start over the saddle. The molecule can desorb instead, so this doesn't rank gases by how readily they react.", "rates": [{"celsius": 100, "log10_per_second": {"r²SCAN+rVV10": -38.7, "HSE06-D3(BJ)": -38.3, "rev-vdW-DF2": -37.6, "RPBE": null, "ωB97M-V on a cluster": -38.0}, "spread_in_decades": 1.1}, {"celsius": 200, "log10_per_second": {"r²SCAN+rVV10": -28.1, "HSE06-D3(BJ)": -27.8, "rev-vdW-DF2": -27.2, "RPBE": null, "ωB97M-V on a cluster": -27.5}, "spread_in_decades": 0.9}, {"celsius": 300, "log10_per_second": {"r²SCAN+rVV10": -21.1, "HSE06-D3(BJ)": -20.9, "rev-vdW-DF2": -20.4, "RPBE": null, "ωB97M-V on a cluster": -20.7}, "spread_in_decades": 0.7}, {"celsius": 400, "log10_per_second": {"r²SCAN+rVV10": -16.3, "HSE06-D3(BJ)": -16.1, "rev-vdW-DF2": -15.7, "RPBE": null, "ωB97M-V on a cluster": -15.9}, "spread_in_decades": 0.6}]}, {"of": "Backwards from the path's end over the saddle.", "rates": [{"celsius": 100, "log10_per_second": {"r²SCAN+rVV10": 4.6, "HSE06-D3(BJ)": 4.9, "rev-vdW-DF2": 4.4, "RPBE": 3.7, "ωB97M-V on a cluster": 5.3}, "spread_in_decades": 0.9}, {"celsius": 200, "log10_per_second": {"r²SCAN+rVV10": 6.3, "HSE06-D3(BJ)": 6.5, "rev-vdW-DF2": 6.1, "RPBE": 5.5, "ωB97M-V on a cluster": 6.8}, "spread_in_decades": 0.7}, {"celsius": 300, "log10_per_second": {"r²SCAN+rVV10": 7.3, "HSE06-D3(BJ)": 7.5, "rev-vdW-DF2": 7.2, "RPBE": 6.7, "ωB97M-V on a cluster": 7.7}, "spread_in_decades": 0.5}, {"celsius": 400, "log10_per_second": {"r²SCAN+rVV10": 8.1, "HSE06-D3(BJ)": 8.2, "rev-vdW-DF2": 8.0, "RPBE": 7.5, "ωB97M-V on a cluster": 8.4}, "spread_in_decades": 0.4}]}]}, "notes": ["A separate search over sites and conformers found no product of this equation alone that lies more than 0.05 eV below this path's.", "The first search's path had its top at +3.38 eV from the reactants apart in r²SCAN+rVV10, and a saddle at which none of the step's bonds was clearly changing. So the search was repeated from another seed. That gave a path whose saddles and end reach +3.38 eV, and whose last energy, with any further reactions, is +2.81 eV. It was less sound or not clearly better, so this record gives the first. The first's last energy is +2.81 eV.", "HSE06-D3(BJ)'s exact exchange is on VASP's coarser grid (PRECFOCK = Fast). "], "states": {"about": "All of these are r²SCAN+rVV10's, unless a key names another method. An atom's number is its place in the cell, and a bonded neighbour is any atom within about 1.3 times the sum of the covalent radii, which at a saddle can be a mere contact. Energies count from the surface before the step, with any arriving gas far away. An imaginary wavenumber is from DFT's curvature along a direction that the optimiser's model gave, so its size is roughly a lower limit. A slab's gap and edges are those of the whole thin slab at its k-points, surface states and underside included, so they aren't the material's own. Where a molecule has no bound empty level, its LUMO is a state of its box. The dipole is the whole cell's, and is positive where its positive end is on top. Bader's charges are from VASP's smooth valence density, in basins that critic2 found, and in tests lay up to 0.23 e from those of our DFT code (about 6% of Si's, and 10% of H's). ", "in_order": [{"state": "the surface before the step", "is": "a minimum", "lengths_Å": {"O81–Si69": 1.61}, "bonded_neighbours_Å": {"Si69": "O76 1.60, O125 1.61, O81 1.61, O60 1.62", "O81": "Si69 1.61, Si88 1.61"}, "bader_charges_e": {"Si69": 3.24, "O81": -1.61}, "gap_eV": {"r²SCAN+rVV10": 6.52, "HSE06-D3(BJ)": 7.71}, "band_edges_from_the_vacuum_eV": {"r²SCAN+rVV10": {"highest_filled": -8.78, "lowest_empty": -2.26}, "HSE06-D3(BJ)": {"highest_filled": -9.72, "lowest_empty": -2.01}}, "dipole_e_Å": -0.37}, {"state": "the arriving gas", "is": "a molecule of SiCl₄", "lengths_Å": {"Si127–Cl129": 2.02}, "bonded_neighbours_Å": {"Si127": "Cl129 2.02, Cl131 2.02, Cl130 2.02, Cl128 2.02", "Cl129": "Si127 2.02"}, "bader_charges_e": {"Si127": 2.91, "Cl129": -0.73}, "homo_lumo_gap_eV": {"r²SCAN+rVV10": 7.12, "HSE06-D3(BJ)": 7.92}}, {"state": "the path's start", "is": "a minimum", "energy_eV": -0.35, "lengths_Å": {"Si127–O81": 3.62, "Cl129–Si69": 3.68, "Si127–Cl129": 2.02, "O81–Si69": 1.61}, "bonded_neighbours_Å": {"Si69": "O76 1.60, O125 1.61, O81 1.61, O60 1.62", "O81": "Si69 1.61, Si88 1.61", "Si127": "Cl130 2.02, Cl131 2.02, Cl128 2.02, Cl129 2.02", "Cl129": "Si127 2.02"}, "bader_charges_e": {"Si69": 3.24, "O81": -1.62, "Si127": 2.9, "Cl129": -0.72, "sum over the atoms from the gas": 0.02}, "gap_eV": {"r²SCAN+rVV10": 6.2, "HSE06-D3(BJ)": 7.12}, "dipole_e_Å": -0.36}, {"state": "the saddle", "is": "a saddle", "energy_eV": 3.38, "lengths_Å": {"Si127–O81": 1.61, "Cl129–Si69": 2.01, "Si127–Cl129": 3.44, "O81–Si69": 3.83}, "angles_deg": {"Cl129–Si127–O81": 46, "Si69–O81–Si127": 127, "Si127–Cl129–Si69": 130, "O81–Si69–Cl129": 39}, "bonded_neighbours_Å": {"Si69": "O125 1.62, O76 1.62, O60 1.62, Cl129 2.01", "O81": "Si127 1.61, Si88 1.63", "Si127": "O81 1.61, Cl130 2.02, Cl128 2.02, Cl131 2.02", "Cl129": "Si69 2.01"}, "bader_charges_e": {"Si69": 3.15, "O81": -1.62, "Si127": 3.01, "Cl129": -0.73, "sum over the atoms from the gas": 0.08}, "gap_eV": {"r²SCAN+rVV10": 5.58, "HSE06-D3(BJ)": 6.61}, "dipole_e_Å": -0.47}, {"state": "the path's end", "is": "a minimum", "lengths_Å": {"Si127–O81": 1.59, "Cl129–Si69": 2.07, "Si127–Cl129": 3.98, "O81–Si69": 3.93}, "bonded_neighbours_Å": {"Si69": "O60 1.59, O76 1.60, O125 1.60, Cl129 2.07", "O81": "Si127 1.59, Si88 1.70", "Si127": "O81 1.59, Cl130 2.03, Cl128 2.03, Cl131 2.03", "Cl129": "Si69 2.07, Si88 2.26"}, "bader_charges_e": {"Si69": 3.17, "O81": -1.61, "Si127": 3.01, "Cl129": -0.74, "sum over the atoms from the gas": 0.04}, "gap_eV": {"r²SCAN+rVV10": 5.61, "HSE06-D3(BJ)": 6.6}, "dipole_e_Å": -0.59, "other_bonds_since_the_reactants": "Si88–Cl129 formed"}]}, "structures": {"about": "Positions in Å of the reacting groups and the atoms that hold them, with the vacuum along +z. The slab is periodic in its plane, so two bonded atoms may be printed a cell apart. The minima and saddles are r²SCAN+rVV10's.", "the path's start": "O60 6.79 5.02 11.68; Si69 6.92 5.10 13.30; O76 7.95 6.25 13.69; O81 5.46 5.39 13.93; Si88 4.19 4.62 13.29; O125 7.44 3.68 13.85; Si127 5.38 5.72 17.54; Cl128 4.22 4.17 16.96; Cl129 7.29 5.41 16.95; Cl130 4.69 7.43 16.71; Cl131 5.32 5.87 19.55", "the saddle": "O60 6.89 5.10 11.80; Si69 7.28 5.18 13.37; O76 8.46 6.29 13.36; O81 3.80 4.98 14.96; Si88 3.78 4.46 13.41; O125 7.54 3.65 13.84; Si127 3.44 4.56 16.47; Cl128 1.44 4.36 16.67; Cl129 6.24 5.85 14.96; Cl130 4.09 6.02 17.70; Cl131 4.34 2.81 16.94", "the path's end": "O60 6.92 5.10 11.61; Si69 7.22 5.22 13.17; O76 8.30 6.35 13.51; O81 4.15 4.13 15.38; Si88 4.13 4.38 13.70; O125 7.53 3.80 13.85; Si127 3.45 3.70 16.73; Cl128 1.52 4.33 16.81; Cl129 5.64 5.96 14.30; Cl130 4.47 4.52 18.29; Cl131 3.48 1.68 16.94"}, "notes_on_the_results": {"doubts": ["At the saddle none of the step's own bonds is clearly forming or breaking: each is either well beyond a bond's length or little changed by the unstable mode, in which Cl129 moves most. So it's either a very loose saddle or that of another motion on the way, such as a group's turning. Values that rest on it are this path's, and a better path may lie lower."]}, "run_times": ["search for the step's paths with the learned potential PET-MAD and D3(BJ), 2 runs (131 atoms): 3,049 to 3,334 s each on 16 vCPUs (AMD EPYC, Intel Xeon).", "first guesses at the step's saddles with the learned potential PET-MAD and D3(BJ), 2 runs (131 atoms): 412 to 542 s each on 16 vCPUs (AMD EPYC).", "searches for saddles and their ends with a learned potential, and not DFT, 6 runs (131 atoms): 9 to 228 s each on one shared H100.", "relaxations with a learned potential, and not DFT, 3 runs (131 atoms): 19 to 86 s each on one shared H100.", "checks of the proposed structures with the learned potential PET-MAD and D3(BJ), 3 runs (131 atoms): 16 to 141 s each on 8 vCPUs (AMD EPYC, Intel Xeon).", "search for the lowest product with the learned potential PET-MAD and D3(BJ) (131 atoms): 640 s on 16 vCPUs (AMD EPYC).", "single points of a molecule or a capped cluster in HSE06-D3(BJ), ωB97M-V, r²SCAN+rVV10, in a triple-zeta basis, in PySCF, 2 runs (5 to 16 atoms): 38 to 126 s each on 8 vCPUs (AMD EPYC).", "single points of a molecule or a capped cluster in HSE06-D3(BJ), ωB97M-V, r²SCAN+rVV10, in a triple-zeta basis, in PySCF, 3 runs (21 atoms): 233 to 259 s each on 16 vCPUs (AMD EPYC)."]}